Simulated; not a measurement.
{"formula": "La3Cu3Bi4", "space_group": "I-43d", "property": "self-trapping of a carrier as a small polaron", "of": {"carrier": "hole"}, "method": {"name": "r²SCAN+rVV10 supercell at one k-point, searched from several distortions in PBEsol, with the carrier's self-interaction avoided by taking its energy from an orbital of the distorted, neutral cell and its forces from a run with a twentieth of it", "program": "VASP 6.6.1, with our DFT code for the permittivities", "known_error": "In 34 cases in oxides and halides, of which only three were free holes, it agreed with measurement on whether a carrier traps itself."}, "notes": ["A starting distortion around a single atom was calculated for Bi and La, and for no other element.", "The values leave out spin–orbit coupling.", "The remaining notes are on the crystal's structure and ground state.", "The ground state's band edges weren't searched for again with spin–orbit coupling, so its gap with that may be too wide. The ground state's two gaps alone don't show whether spin–orbit coupling has inverted the bands.", "With spin–orbit coupling a gap in r²SCAN+rVV10 is usually too narrow, unless the bands are inverted, so it needn't be nearer the real one than the gap without."], "caution": "The crystal's structure or ground state is in some doubt; see the notes after the results.", "values": {"trapping_energy_eV": 0.0}, "structure": {"cell": {"a": 10.024}, "sites": [["La", "12a", 0.375, 0, 0.25], ["Cu", "12b", 0.875, 0, 0.25], ["Bi", "16c", 0.0805, 0.0805, 0.0805]], "relaxed_in": "r²SCAN+rVV10", "starting_structure": "a calculated one from the Materials Project"}, "ground_state": {"method": "r²SCAN+rVV10", "program": "our DFT code", "energy_above_hull_meV_per_atom": 8, "magnetic_order": "none"}, "notes_on_the_results": {"notes": ["The supercell has 60 atoms, and its images lie 10.0 Å apart. In that cell, at one mean-value k-point, away from Γ, VASP relaxed two starting distortions with PBEsol, in which none bound the hole, and then the likeliest of them with r²SCAN+rVV10. In r²SCAN+rVV10, at that k-point, the undistorted cell's highest filled orbital is 61% on Bi, 23% on La and 17% on Cu, counting only what lies within spheres about the atoms.", "No self-trapped hole was found. From the likeliest starting structure it spread too far to count as localised in both functionals, even when the forces that it exerts on the atoms were artificially increased. So the trapping energy is given as 0. A large polaron, wider than the cell, isn't ruled out.", "The remaining notes are on the crystal's structure and ground state.", "In r²SCAN+rVV10, a gap as narrow as this crystal's is often half the real one, or less."]}, "run_times": {"this_property": ["Our DFT code, r²SCAN single point, 2 runs (20 atoms): 20 s (3×3×3 k-mesh) and 39 s (5×5×5 k-mesh) on 4 vCPUs (AMD EPYC).", "Our DFT code, r²SCAN single point with band energies (20 atoms, 4×4×4 k-mesh, bands at 20 k-points): 22 s on 16 vCPUs (AMD EPYC).", "Our DFT code, r²SCAN single point with band energies (20 atoms, 4×4×4 k-mesh, bands at 9 k-points): 52 s on 4 vCPUs (AMD EPYC).", "Our DFT code, r²SCAN DFPT permittivity and Born charges with their ground state (20 atoms, 3×3×3 k-mesh): 76 s on one H100 GPU.", "Our DFT code, r²SCAN DFPT Γ-point phonons with their ground state (20 atoms, 3×3×3 k-mesh): 2.3 min on one H100 GPU."]}}